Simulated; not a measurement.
{"formula": "SrMg3In2", "space_group": "C2/m", "property": "relaxed structure and formation energy", "method": {"name": "r²SCAN", "program": "dft", "known_error": "On alloys and other crystals with few anions or none in our tests, it missed measured formation enthalpies by 0.05 eV per atom and volumes by 1.5% on average. Its competing phases and elements may have used any of our builds. Put on one zero, their energies agreed within 0.13 meV per atom in nine of ten, but about one magnetic run in fifty ended in another state."}, "notes": ["A learned potential took the relaxation's first steps, and DFT finished it. No distortion of lower symmetry was looked for, except any that an order of spins or orbitals brings, so the crystal may be unstable against one.", "The hull is built from a list of measured and predicted phases of these elements, in the same method. Most of those were relaxed by a learned potential and then loosely by DFT, which in a few left the potential's cell as it was.", "The states at the Fermi level are averaged over about 0.1 eV.", "A label such as Mg1 counts that element's sites, in the structure's order.", "The formation energy is relative to fcc Sr (ferromagnetic in r²SCAN, unlike the real metal; the moments lower that metal by about 8 meV per Sr atom), hcp Mg and tetragonal In.", "Our list of phases has no other structure of this formula, so none was compared."], "structure": {"cell": {"a": 17.156, "b": 4.739, "c": 8.996, "beta": 115.5}, "sites": [["Sr", "4i", 0.1485, 0, 0.0639], ["Mg", "4i", 0.0406, 0, 0.3714], ["Mg", "4i", 0.3144, 0, 0.5389], ["Mg", "4i", 0.4061, 0, 0.3175], ["In", "4i", 0.195, 0, 0.701], ["In", "4i", 0.4767, 0, 0.8322]], "relaxed_in": "r²SCAN", "before_relaxation": {"source": "a calculated one from the Alexandria database", "space_group": "C2/m", "cell": {"a": 17.296, "b": 4.723, "c": 9.068, "beta": 115.47}, "sites": [["Sr", "4i", 0.1472, 0, 0.06], ["Mg", "4i", 0.0444, 0, 0.3776], ["Mg", "4i", 0.3131, 0, 0.536], ["Mg", "4i", 0.4072, 0, 0.3167], ["In", "4i", 0.1983, 0, 0.7075], ["In", "4i", 0.4743, 0, 0.8301]]}}, "values": {"formation_energy_eV_per_atom": -0.3, "energy_above_hull_meV_per_atom": 18, "cohesive_energy_eV_per_atom": 2.25, "band_gap_eV": 0.0, "states_at_fermi_level_per_eV_per_atom": 0.37, "unenhanced_sommerfeld_coefficient_mJ_per_K2_per_mol_of_atoms": 0.88, "density_g_per_cm3": 3.93, "volume_Å3_per_atom": 27.5, "magnetic_order": "none", "dimensions_of_bonding": 3, "is_polar": false, "nearest_neighbours_Å": {"In–In": 2.77, "Mg–In": 2.86, "Sr–In": 3.52}, "neighbours": {"Sr": "7 In at 3.52 to 3.68 Å and 8 Mg at 3.86 to 4.10 Å", "Mg1": "3 In (2 at 2.93 and 1 at 3.01 Å), 7 Mg at 3.17 to 3.48 Å and 2 Sr at 3.86 and 3.93 Å [1 more In at 3.81 Å]", "Mg2": "4 In (1 at 2.90, 1 at 2.98 and 2 at 3.16 Å), 5 Mg (1 at 3.02, 2 at 3.11 and 2 at 3.28 Å) and 3 Sr (1 at 3.99 and 2 at 4.10 Å)", "Mg3": "3 In (1 at 2.86 and 2 at 2.90 Å), 6 Mg at 3.02 to 3.48 Å and 3 Sr (2 at 3.94 and 1 at 4.01 Å)", "In1": "6 Mg at 2.90 to 3.16 Å and 3 Sr (2 at 3.52 and 1 at 3.68 Å)", "In2": "1 In at 2.77 Å, 4 Mg (1 at 2.86, 1 at 2.90 and 2 at 2.93 Å) and 4 Sr (2 at 3.58 and 2 at 3.65 Å)"}, "lowest_mixture_of_other_formulas": [{"formula": "SrMg2In2", "space_group": "I4/mmm", "share_of_atoms": 0.833, "formation_energy_eV_per_atom": -0.382, "structure_is_from": "the Materials Project"}, {"formula": "Mg", "share_of_atoms": 0.167}], "energy_above_that_mixture_meV_per_atom": 18}, "notes_on_the_results": {"notes": ["The relaxed crystal is itself among the listed phases, one from Alexandria.", "No moments survive from a start with parallel spins."]}, "run_times": {"relaxation_and_ground_state": ["The learned potential PET-MAD, first guess at the structure, which DFT may not use (12 atoms): 16 s on 4 vCPUs (AMD EPYC).", "r²SCAN single point, 2 runs (12 atoms): 12 s (108 k-points, light settings) and 19 s (36 k-points, spin-polarised) on 4 vCPUs (AMD EPYC).", "r²SCAN single point, 2 runs (12 atoms): 11 s (108 k-points, spin-polarised, light settings) and 12 s (288 k-points) on 16 vCPUs (AMD EPYC).", "r²SCAN relaxation (12 atoms, 135 k-points, 5 steps): 13 s on 16 vCPUs (AMD EPYC).", "r²SCAN single point with band energies (12 atoms, 144 k-points, bands at 214 k-points): 19 s on 16 vCPUs (AMD EPYC).", "Together these used 18 vCPU-minutes."]}}